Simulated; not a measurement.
{"formula": "Sr2FeO3Br", "space_group": "P4/nmm", "property": "core-level shift in X-ray photoemission", "of": {"line": "Sr 3d", "reference": "strontium, in space group 225"}, "method": {"name": "r²SCAN without a U or spin–orbit coupling, with a core electron taken out of one atom in a supercell of 112 atoms, and the valence electrons relaxed (ΔSCF). Our own script subtracts the reference crystal's result", "program": "VASP 6.6.1, with our DFT code and pydefect 0.10.1 for a charged supercell's images", "known_error": "Our only tests on magnets were ten lines of Fe, Co, Ni, NiO, Co₃Sn₂S₂, CuBi₂O₄ and VN (to which r²SCAN gives moments), of which divalent Cu's lay 1.5 eV below the measured one, and the others from 0.7 below to 0.4 above, while in ionic oxides without moments most lines were about 1 eV too high."}, "notes": ["The hole leaves the supercell charged. The screening part includes a correction of +0.33 eV for its periodic images, with the electrons' permittivity of 4.3 to 5.0 that our DFT code gives in PBEsol+U.", "Counted from the valence band's top, as the known error's measurements of such crystals are too, a shift tells as much of that top as of the atom's charge. Counted from the Fermi level, as most spectra are, the line would lie higher by up to that top's real distance from the conduction band. The top is r²SCAN's, whose error differs between kinds of state, so a small shift between two crystals with unlike tops may be the functional's.", "The sites of Sr are numbered as the structure lists them, and a value without a site is the mean over its atoms.", "A positive shift is a higher binding energy than the reference's. The initial-state part is from the level's depth in the ground state, and the screening part is positive where the hole is screened less well than in the reference. Satellites, vibrations and surfaces are left out.", "The level's depth is from the crystal's own cell, and the screening part from two runs of the supercell with the same settings, with the hole and without. There the hole's atom is a species of its own, and the others may have softer PAW files.", "The reference was calculated at its measured structure.", "The remaining notes are on the crystal's structure and ground state.", "In our tests on oxides, the gap in r²SCAN with a U missed measured ones by 0.5 eV on average, and was about as often too wide as too narrow.", "r²SCAN+U+rVV10 can choose the wrong magnetic order, or give one to a crystal that really has none."], "values": {"binding_energy_from_the_valence_band_top_eV": 132.12, "binding_energy_shift_eV": -2.08, "initial_state_part_eV": -3.57, "screening_part_eV": 1.49, "binding_energy_from_the_valence_band_top_by_site_eV": {"Sr1": 132.19, "Sr2": 132.05}, "binding_energy_shift_by_site_eV": {"Sr1": -2.01, "Sr2": -2.15}, "initial_state_part_by_site_eV": {"Sr1": -3.53, "Sr2": -3.62}, "screening_part_by_site_eV": {"Sr1": 1.52, "Sr2": 1.47}, "counted_from": "the valence band's top", "reference_counted_from": "the Fermi level"}, "structure": {"origin_choice": 2, "cell": {"a": 3.929, "c": 15.15}, "sites": [["Sr", "2c", 0.25, 0.25, 0.0905], ["Sr", "2c", 0.25, 0.25, 0.3234], ["Fe", "2c", 0.25, 0.25, 0.8048], ["O", "2c", 0.25, 0.25, 0.9299], ["O", "4f", 0.75, 0.25, 0.2168], ["Br", "2c", 0.25, 0.25, 0.5848]], "relaxed_in": "r²SCAN+U+rVV10 (U = 2.5 eV on Fe)", "starting_structure": "a measured one from the Crystallography Open Database"}, "ground_state": {"method": "r²SCAN+U+rVV10", "program": "our DFT code", "energy_above_hull_meV_per_atom": 0, "magnetic_order": "antiferromagnetic"}, "notes_on_the_results": {"notes": ["The spins were started in the crystal's antiferromagnetic order, but without its U. The reference, strontium, is calculated with no moments allowed, so any shift includes what the moments themselves do."]}, "run_times": {"this_property": ["Our DFT code, PBEsol+U DFPT permittivity and Born charges with their ground state (28 atoms, 36 k-points, further k-points of its own for the field's response, spin-polarised): 82 s on 16 vCPUs (AMD EPYC).", "pydefect, image-charge correction: 2 s on 4 vCPUs (Intel Xeon).", "Its runs, timed or not, include those on its reference."]}}